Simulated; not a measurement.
{"formula": "C8H12N2O3", "space_group": "P2_1", "property": "orbital make-up of the electronic states", "method": {"name": "r²SCAN+rVV10, with Löwdin's projections of the states", "program": "our DFT code", "known_error": "In our tests on 61 crystals, our DFT code and VASP agreed within 0.05 eV on a centre and 1 point on a share nine times in ten, but another choice of orbitals often changes a share by 10 to 60% of itself, and typically moves a centre by 0.1 eV, or by 0.3 for an early metal's d and 0.7 for a metal's p."}, "notes": ["Our DFT code projects the states on free atoms' orbitals, made orthogonal by Löwdin's method, and our own script averages over energy, so counts and shares are approximate.", "A shell's centre is the mean energy of the middle 80% of its filled states, over all its element's atoms, and its marks are the means around their 10% and 90% points. Its count includes its share of the bonds, so a formally empty shell has one too.", "Energies are from the valence-band top, and states are counted down to −12 eV. A shell may have gaps between its marks, so its centre is a mean and needn't be a level. Weight in a distant band can pull a mark far out, and the centre too.", "The shares of the highest filled and the lowest empty state are means over any states that are degenerate with them. Those within 0.3 eV can differ, since a flatter band nearby can outweigh that state.", "The rest of the states lies in shells that aren't named, such as most elements' outer s, or in no orbital, as between the atoms.", "The remaining notes are on the crystal's structure and ground state.", "In a crystal of molecules, the gap in r²SCAN+rVV10 was typically 35 to 45% narrower than by G₀W₀ in our tests."], "caution": "Some of these results are doubtful; see the notes after them.", "structure": {"cell": {"a": 6.326, "b": 8.57, "c": 7.054, "beta": 99.99}, "sites": [["C", "2a", 0.0015, 0, 0.3456], ["C", "2a", 0.1176, 0.518, 0.1591], ["C", "2a", 0.2762, 0.4374, 0.3159], ["C", "2a", 0.2974, 0.5583, 0.4806], ["C", "2a", 0.2953, 0.746, 0.0212], ["C", "2a", 0.3687, 0.6845, 0.355], ["C", "2a", 0.4556, 0.1073, 0.7354], ["C", "2a", 0.4798, 0.1732, 0.9399], ["H", "2a", 0.0474, 0.0111, 0.8161], ["H", "2a", 0.0287, 0.7014, 0.5035], ["H", "2a", 0.0651, 0.7636, 0.2115], ["H", "2a", 0.1265, 0.4764, 0.015], ["H", "2a", 0.2379, 0.3168, 0.3447], ["H", "2a", 0.1984, 0.7161, 0.883], ["H", "2a", 0.3016, 0.8722, 0.038], ["H", "2a", 0.2959, 0.1205, 0.6507], ["H", "2a", 0.3584, 0.2618, 0.9477], ["H", "2a", 0.3974, 0.8017, 0.4128], ["H", "2a", 0.4278, 0.5271, 0.5973], ["H", "2a", 0.4604, 0.0817, 0.0427], ["O", "2a", 0.0892, 0.3667, 0.6939], ["O", "2a", 0.1708, 0.045, 0.2941], ["O", "2a", 0.4852, 0.4425, 0.2636], ["N", "2a", 0.1038, 0.6001, 0.5492], ["N", "2a", 0.1902, 0.6868, 0.1804]], "relaxed_in": "r²SCAN+rVV10", "starting_structure": "a measured one from the Crystallography Open Database"}, "values": {"filled_shells": {"C 2p": {"electrons_per_atom": 2.6, "centre_eV": -5.26, "lower_mark_eV": -9.1, "upper_mark_eV": -2.7}, "H 1s": {"electrons_per_atom": 0.6, "centre_eV": -5.74, "lower_mark_eV": -9.7, "upper_mark_eV": -2.9}, "O 2p": {"electrons_per_atom": 4.7, "centre_eV": -2.74, "lower_mark_eV": -6.8, "upper_mark_eV": -0.3}, "N 2p": {"electrons_per_atom": 3.6, "centre_eV": -5.67, "lower_mark_eV": -10.0, "upper_mark_eV": -0.5}}, "shares_within_0.3_eV_of_the_valence_band_top_percent": {"O 2p": 64, "N 2p": 21, "C 2p": 10, "H 1s": 2, "the rest": 2}, "shares_within_0.3_eV_of_the_conduction_band_bottom_percent": {"H 1s": 30, "C 2p": 26, "O 2p": 6, "N 2p": 2, "the rest": 35}, "shares_of_the_highest_filled_state_percent": {"O 2p": 40, "N 2p": 38, "C 2p": 17, "H 1s": 3, "the rest": 2}, "shares_of_the_lowest_empty_state_percent": {"H 1s": 42, "C 2p": 19, "O 2p": 1, "N 2p": 1, "the rest": 38}}, "ground_state": {"method": "r²SCAN+rVV10", "program": "our DFT code", "energy_above_hull_meV_per_atom": 180, "magnetic_order": "none"}, "notes_on_the_results": {"notes": ["What a shell has below the lowest energy that is counted, as in the 2s bands of N, O and F, is left out, so its count can be short. That limit may run through a band here, so the marks and centres of N 2p may depend on it.", "The remaining notes are on the crystal's structure and ground state.", "Its volume ends 5% smaller than in the measured structure from which it began. The calculation leaves out thermal and zero-point expansion."]}, "run_times": {"this_property": ["Our DFT code, r²SCAN+rVV10 single point with density of states (50 atoms, 48 k-points, 504-point k-mesh for the density of states): 2.7 min on 16 vCPUs (Intel Xeon)."]}}